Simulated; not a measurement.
{"formula": "Rb2PbCl2F4", "space_group": "I4/mmm", "property": "Bader charges", "method": {"name": "r²SCAN+rVV10, with Bader's analysis of the density", "program": "our DFT code", "known_error": "In our tests on over 100 crystals, our DFT code's and VASP's mean charges of an element differed by 0.01 e in the median, and by about 0.3 e at most, in perchlorates, where our DFT code's match a calculation with all the electrons."}, "notes": ["A Bader charge is not an oxidation state: in a salt it's usually smaller, and in an alloy it also counts how the atoms share the space.", "Our own script averages the atoms' charges, and gives any maximum of the density on a bond between two like atoms of a non-metal or metalloid to those atoms.", "The values leave out spin–orbit coupling.", "The remaining notes are on the crystal's structure and ground state.", "The gap of a halide in r²SCAN+rVV10 is typically 25 to 35% too narrow, by our tests."], "values": {"mean_charges_e": {"Rb": 0.91, "Pb": 2.25, "Cl": -0.59, "F": -0.72}, "mean_basin_volumes_Å3": {"Rb": 28.0, "Pb": 14.0, "Cl": 36.5, "F": 17.4}}, "structure": {"cell": {"a": 7.202, "c": 9.139}, "sites": [["Rb", "4d", 0, 0.5, 0.25], ["Pb", "2a", 0, 0, 0], ["Cl", "4e", 0, 0, 0.2741], ["F", "8i", 0.2892, 0, 0]], "relaxed_in": "r²SCAN+rVV10", "starting_structure": "a calculated one, made by putting other elements into a structure from the Materials Project or the Crystallography Open Database and relaxing it with the learned potential PET-OMat"}, "ground_state": {"method": "r²SCAN+rVV10", "program": "our DFT code", "energy_above_hull_meV_per_atom": 34, "magnetic_order": "none"}, "notes_on_the_results": {"notes": ["The basins leave out 10% of the cell, where the density is under 0.001 electrons per bohr³."]}, "run_times": {"this_property": ["Our DFT code, r²SCAN+rVV10 single point with Bader charges (9 atoms, 192 k-points): 13 s on 4 vCPUs (Intel Xeon)."]}}